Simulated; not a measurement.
{"material": "amorphous La₀.₇Zr₀.₃O₁.₆₅ on monolayer WS₂", "family": "amorphous insulators on monolayer channels", "design": {"channel": "WS2", "host": "La", "guest": "Zr", "share": 0.3, "nitrogen": 0}, "what": "one cell of amorphous La₀.₇Zr₀.₃O₁.₆₅", "formula": "La26Zr11O61", "method": "Quenched from the melt with the learned potential PET-MAD, which also gave the vibrations, and relaxed with its cell in r²SCAN (our DFT code). The gap with vibrations is from one snapshot, so its difference from the gap at rest is noisy. A gap is at Γ. It passes over one filled level for every 20 anions, and up to as many empty ones that are spread over fewer than ten atoms. The optical permittivity is from r²SCAN in VASP.", "check_against_measurements": {"summary": "This method failed its check, against 20 barriers for holes by photoemission on MoS₂ and WS₂ of one or more layers. A change of insulator was 1.31 eV off (root mean square), where 0.5 was allowed and predicting no change gives 1.28. The values were 1.0 eV off, and the worst, one each of TiO₂ and ZnO, 2.5 eV. Three changes of channel on silica were 0.95 eV off, against 0.57. Six conduction edges by internal photoemission were from 0.4 eV too low to 1.4 eV too high. These figures are from before hydrogen was tethered to the anions in the melt. The channel's gap, which the barrier for electrons subtracts, is unchecked, as are the density, the permittivity and the bonds.", "properties": {}}, "caveats": ["By our own rule, a cell is partly crystallised if its cations' strongest Bragg peak is over half a perfect crystal's. Glassy ones have 0.15 to 0.4 of it, and some lie between.", "The hybrid's gaps of these glasses can miss those of real films by about 2 eV either way. Silica's is 9.9 eV against a measured 8.9 (Afanas'ev and Stesmans, 2000)."], "quench_ps": 13.8, "partly_crystallised": false, "density_g_cm3": 6.024, "optical_permittivity_zz": 4.346, "gap_ev": {"r2scan": 3.978, "hse06": 5.006, "dielectric_dependent_pbe0": 5.577, "dielectric_dependent_pbe0_with_vibrations": 5.421}, "cations": {"La": {"anions_around": 7.0, "median_bond_angstrom": 2.478}, "Zr": {"anions_around": 5.909, "median_bond_angstrom": 2.107}}, "largest_force_left_ev_angstrom": 0.034, "structure_from_learned_potential": {"lattice_angstrom": [[11.543, 0.0, 0.0], [0.0, 11.543, 0.0], [0.0, 0.0, 11.543]], "sites_fractional": [["O", 0.4876, 0.6537, 0.5316], ["La", 0.1549, 0.9169, 0.6805], ["La", 0.4426, 0.1502, 0.1762], ["O", 0.4396, 0.328, 0.4943], ["La", 0.6445, 0.9412, 0.3203], ["La", 0.7667, 0.6629, 0.1386], ["O", 0.4577, 0.0301, 0.6735], ["O", 0.0553, 0.0598, 0.3343], ["Zr", 0.2939, 0.3781, 0.0475], ["O", 0.2672, 0.1914, 0.0315], ["O", 0.7256, 0.1467, 0.8857], ["O", 0.7731, 0.7518, 0.9388], ["O", 0.9793, 0.2619, 0.8894], ["O", 0.9187, 0.9672, 0.926], ["Zr", 0.5997, 0.6971, 0.8923], ["La", 0.3972, 0.4103, 0.6768], ["O", 0.4442, 0.7697, 0.8237], ["O", 0.1048, 0.2859, 0.4675], ["O", 0.0301, 0.7992, 0.7928], ["La", 0.0298, 0.7887, 0.991], ["O", 0.0222, 0.4456, 0.3098], ["La", 0.287, 0.6914, 0.4847], ["O", 0.9728, 0.638, 0.1153], ["O", 0.6751, 0.799, 0.4847], ["O", 0.1234, 0.3921, 0.0983], ["O", 0.29, 0.123, 0.3172], ["O", 0.7538, 0.3628, 0.9687], ["O", 0.1302, 0.0977, 0.6067], ["O", 0.3194, 0.3296, 0.2209], ["La", 0.0454, 0.6116, 0.7073], ["O", 0.3153, 0.5505, 0.0787], ["La", 0.5291, 0.8325, 0.6425], ["O", 0.5339, 0.0796, 0.4143], ["La", 0.3394, 0.1118, 0.5212], ["O", 0.8372, 0.9826, 0.3755], ["O", 0.9599, 0.9228, 0.5922], ["O", 0.258, 0.4931, 0.3849], ["Zr", 0.3449, 0.1911, 0.8632], ["La", 0.1248, 0.2487, 0.2698], ["O", 0.2401, 0.7737, 0.9953], ["Zr", 0.8445, 0.4544, 0.3611], ["La", 0.3774, 0.9154, 0.9559], ["La", 0.0579, 0.1017, 0.9743], ["O", 0.8076, 0.4577, 0.1877], ["La", 0.9511, 0.1091, 0.5081], ["Zr", 0.617, 0.6432, 0.4091], ["O", 0.9278, 0.1576, 0.1413], ["La", 0.7375, 0.2688, 0.1538], ["O", 0.2793, 0.3702, 0.8704], ["O", 0.072, 0.9452, 0.1309], ["La", 0.1042, 0.2798, 0.7055], ["Zr", 0.0999, 0.4616, 0.4722], ["O", 0.2335, 0.7127, 0.6836], ["O", 0.9164, 0.2319, 0.664], ["O", 0.6801, 0.3902, 0.7581], ["O", 0.6156, 0.5673, 0.0127], ["La", 0.6354, 0.2478, 0.4688], ["La", 0.7595, 0.5346, 0.6513], ["O", 0.4889, 0.561, 0.3045], ["Zr", 0.9295, 0.0043, 0.2215], ["O", 0.2711, 0.7312, 0.2778], ["O", 0.4889, 0.5323, 0.8285], ["Zr", 0.4192, 0.4082, 0.338], ["O", 0.8803, 0.6969, 0.6277], ["La", 0.2267, 0.9349, 0.2822], ["O", 0.6479, 0.938, 0.7894], ["La", 0.2913, 0.6266, 0.8684], ["La", 0.7179, 0.9636, 0.9985], ["O", 0.6924, 0.1753, 0.6514], ["La", 0.9572, 0.4537, 0.9834], ["La", 0.9064, 0.7784, 0.4531], ["La", 0.8373, 0.8538, 0.7504], ["O", 0.0848, 0.6533, 0.4608], ["O", 0.9292, 0.4749, 0.523], ["O", 0.279, 0.9022, 0.4936], ["O", 0.2273, 0.0482, 0.8477], ["La", 0.1435, 0.5809, 0.2083], ["O", 0.4751, 0.3287, 0.0292], ["O", 0.5569, 0.8153, 0.0202], ["Zr", 0.5886, 0.1065, 0.7691], ["O", 0.4969, 0.2735, 0.7982], ["O", 0.6653, 0.7036, 0.7304], ["O", 0.6493, 0.0791, 0.1613], ["O", 0.0914, 0.5868, 0.9027], ["La", 0.4349, 0.7052, 0.1614], ["O", 0.8078, 0.2795, 0.3598], ["O", 0.3915, 0.9403, 0.1635], ["O", 0.5532, 0.3032, 0.2782], ["O", 0.3033, 0.2334, 0.6893], ["Zr", 0.8124, 0.2749, 0.7975], ["O", 0.476, 0.0873, 0.9273], ["O", 0.907, 0.4606, 0.7815], ["Zr", 0.5854, 0.4079, 0.9164], ["O", 0.7993, 0.6341, 0.3506], ["O", 0.681, 0.4753, 0.4616], ["O", 0.1848, 0.4625, 0.6343], ["O", 0.8195, 0.8752, 0.1638], ["O", 0.606, 0.746, 0.2622]]}, "structure_after_r2scan": {"lattice_angstrom": [[11.128, 0.3, 0.2], [0.3, 11.548, 0.09], [0.2, 0.09, 12.006]], "sites_fractional": [["O", 0.4705, 0.5997, 0.5443], ["La", 0.1719, 0.9308, 0.6752], ["La", 0.4463, 0.1385, 0.2111], ["O", 0.4297, 0.3404, 0.4751], ["La", 0.6087, 0.9371, 0.4439], ["La", 0.778, 0.6762, 0.1515], ["O", 0.4856, 0.9491, 0.6228], ["O", 0.0152, 0.0768, 0.3345], ["Zr", 0.3164, 0.3538, 0.0356], ["O", 0.3199, 0.1699, 0.0226], ["O", 0.7361, 0.1027, 0.8168], ["O", 0.8089, 0.7731, 0.9417], ["O", 0.9747, 0.2545, 0.8649], ["O", 0.9247, 0.9952, 0.9339], ["Zr", 0.6361, 0.7375, 0.913], ["La", 0.3944, 0.4091, 0.6652], ["O", 0.4508, 0.7728, 0.8774], ["O", 0.1331, 0.3007, 0.4617], ["O", 0.0588, 0.8205, 0.8031], ["La", 0.0213, 0.8139, 0.0054], ["O", 0.032, 0.4595, 0.3085], ["La", 0.294, 0.7143, 0.4701], ["O", 0.9752, 0.6422, 0.1123], ["O", 0.6709, 0.7441, 0.5345], ["O", 0.1271, 0.3618, 0.0753], ["O", 0.2618, 0.1303, 0.3074], ["O", 0.7638, 0.3633, 0.954], ["O", 0.0976, 0.1091, 0.6061], ["O", 0.3284, 0.3311, 0.213], ["La", 0.0691, 0.6317, 0.7138], ["O", 0.3214, 0.5329, 0.0717], ["La", 0.5014, 0.7505, 0.6828], ["O", 0.5003, 0.1042, 0.4], ["La", 0.2984, 0.1408, 0.4985], ["O", 0.8173, 0.9535, 0.3763], ["O", 0.963, 0.9148, 0.5888], ["O", 0.2636, 0.5187, 0.3689], ["Zr", 0.3519, 0.1768, 0.8297], ["La", 0.092, 0.2585, 0.2644], ["O", 0.2405, 0.7806, 0.0331], ["Zr", 0.8449, 0.4576, 0.3606], ["La", 0.365, 0.9362, 0.9818], ["La", 0.0643, 0.1252, 0.9892], ["O", 0.8132, 0.4677, 0.1924], ["La", 0.9189, 0.0978, 0.5109], ["Zr", 0.6027, 0.629, 0.4267], ["O", 0.9278, 0.1863, 0.1402], ["La", 0.7308, 0.2978, 0.1468], ["O", 0.2877, 0.3417, 0.8675], ["O", 0.0605, 0.9762, 0.1335], ["La", 0.0763, 0.2966, 0.6863], ["Zr", 0.1145, 0.477, 0.4647], ["O", 0.28, 0.7364, 0.6771], ["O", 0.8675, 0.262, 0.6485], ["O", 0.6641, 0.3794, 0.7601], ["O", 0.6277, 0.5927, 0.0177], ["La", 0.6314, 0.2547, 0.4668], ["La", 0.7798, 0.5198, 0.657], ["O", 0.5147, 0.5602, 0.2887], ["Zr", 0.886, 0.0235, 0.2244], ["O", 0.2531, 0.7401, 0.2736], ["O", 0.4461, 0.5117, 0.8212], ["Zr", 0.4212, 0.418, 0.3227], ["O", 0.881, 0.7022, 0.6629], ["La", 0.1962, 0.9439, 0.2818], ["O", 0.651, 0.8786, 0.7902], ["La", 0.2964, 0.6391, 0.9007], ["La", 0.7209, 0.9844, 0.003], ["O", 0.6967, 0.073, 0.5743], ["La", 0.9699, 0.4553, 0.9666], ["La", 0.8984, 0.7605, 0.4793], ["La", 0.8632, 0.8876, 0.761], ["O", 0.0934, 0.6663, 0.4926], ["O", 0.9325, 0.4978, 0.5076], ["O", 0.2495, 0.922, 0.478], ["O", 0.2325, 0.047, 0.8442], ["La", 0.1575, 0.5817, 0.1891], ["O", 0.5085, 0.3484, 0.0108], ["O", 0.5845, 0.8352, 0.0566], ["Zr", 0.5886, 0.049, 0.7196], ["O", 0.4988, 0.2056, 0.7078], ["O", 0.6505, 0.6189, 0.7909], ["O", 0.7074, 0.0893, 0.1673], ["O", 0.0964, 0.5939, 0.9072], ["La", 0.4417, 0.7322, 0.1807], ["O", 0.8223, 0.2842, 0.3628], ["O", 0.3827, 0.9477, 0.1762], ["O", 0.5659, 0.3047, 0.2812], ["O", 0.2793, 0.2305, 0.678], ["Zr", 0.7996, 0.2603, 0.8051], ["O", 0.4896, 0.0556, 0.8752], ["O", 0.9423, 0.4716, 0.7698], ["Zr", 0.5955, 0.4591, 0.9069], ["O", 0.7804, 0.6404, 0.3473], ["O", 0.6868, 0.4643, 0.4704], ["O", 0.1889, 0.4703, 0.6235], ["O", 0.845, 0.877, 0.1448], ["O", 0.5129, 0.7768, 0.3581]]}, "run_times": ["r²SCAN and HSE06 on the channel in our DFT code, 2 runs (3 to 12 atoms): 22 to 28 s each on 16 vCPUs (AMD EPYC, Intel Xeon).", "melt, quench and vibrations of the glass with PET-MAD, 6 runs (98 atoms): 1,840 to 1,894 s each on 4 vCPUs (AMD EPYC).", "r²SCAN relaxation of the glass in our DFT code, 6 runs (98 atoms): 285 to 915 s each on 16 vCPUs (AMD EPYC, Intel Xeon).", "levels of the glass in our DFT code, once with HSE06 and twice with dielectric-dependent PBE0, 6 runs (98 atoms): 290 to 583 s each on 16 vCPUs (AMD EPYC).", "melt and quench of the film with PET-MAD, 16 runs (118 atoms): 759 to 1,712 s each on 4 vCPUs (AMD EPYC, Intel Xeon).", "relaxation of the sheet on the film with PET-MAD and D3, 16 runs (154 atoms): 319 to 630 s each on 4 vCPUs (AMD EPYC, Intel Xeon).", "r²SCAN+rVV10 relaxation of the stack in our DFT code, 16 runs (154 atoms): 95 to 404 s each on 16 vCPUs (AMD EPYC, Intel Xeon)."]}